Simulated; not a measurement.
{"formula": "GaCr(BO3)2", "space_group": "R-3", "property": "band gap", "method": {"name": "HSE06, without phonons or spin–orbit coupling", "program": "dft", "known_error": "In our tests on 44 magnetic insulators of 3d metals, HSE06 missed the measured gap, mostly an edge of absorption, by 0.7 eV on average, and was usually too wide."}, "notes": ["The least direct gap is taken within one spin.", "HSE06's band edges were sought on its k-mesh, at points where the ground state's bands lie at or near their edges, and where its own levels pointed to a narrower gap. So a place that symmetry doesn't fix is usually taken from those bands, and is only rough.", "Excitations within a partly filled d shell can absorb light far below this gap.", "Coordinates of k are in the reciprocal axes of the conventional cell.", "The remaining notes are on the crystal's structure and ground state.", "r²SCAN+U can choose the wrong magnetic order, or give one to a crystal that really has none."], "structure": {"cell": {"a": 4.579, "c": 14.253}, "sites": [["Ga", "3a", 0, 0, 0], ["Cr", "3b", 0, 0, 0.5], ["B", "6c", 0, 0, 0.2505], ["O", "18f", 0.0011, 0.3011, 0.7495]], "relaxed_in": "r²SCAN+U (U = 1 eV on Cr)", "starting_structure": "a calculated one from the Alexandria database"}, "values": {"band_gap_eV": 5.06, "gap_type": "indirect", "valence_top_at": "near k = (0.3, 0.13, 0.72)", "conduction_bottom_at": "near k = (0.18, 0.22, 0.56)", "least_direct_gap_eV": 5.09, "least_direct_gap_at": "near k = (0.19, 0.22, 0.81)", "sizes_of_the_largest_moments_within_atomic_spheres_μB": {"Cr": 2.5}}, "ground_state": {"method": "r²SCAN+U", "program": "dft", "energy_above_hull_meV_per_atom": 0, "band_gap_eV": 3.53, "magnetic_order": "ferromagnetic"}, "notes_on_the_results": {"notes": ["At their nearest, the two edges' k-points lie 0.19 Å⁻¹ apart.", "Both edges belong to the majority spin."]}, "run_times": {"this_property": ["HSE06 single point with band energies (10 atoms, 4×4×4 k-mesh, bands at 3 k-points, spin-polarised): 17 s on 16 vCPUs (AMD EPYC)."]}}